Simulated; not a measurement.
{"formula": "Zr2TiIr2", "space_group": "Immm", "property": "optical response and colour of a metal", "method": {"name": "r²SCAN", "program": "dft", "known_error": "In our tests on 21 metals, its reflectance near 633 nm missed the measured one by 4 percentage points in the median, but by 19 to 28 in copper, TiN and AuAl₂, and in an earlier test by 38 in VN."}, "notes": ["The spectrum is that of independent particles, without local fields or spin–orbit coupling. The free electrons' damping isn't calculated, but taken as 0.1 eV. The transitions between bands are smeared by 0.1 eV, and their lifetimes, which would smooth peaks and dips, are left out.", "A reflectance is a flat surface's at normal incidence, and the colour is that of its mirror reflection in daylight. They and ε are means over polarisations. The film is free-standing and has that mean ε, and the sunlight is AM1.5G. The sphere is far smaller than the wavelength, and a value for a range is a mean over photon energy.", "The lowest plasmon is taken as the first energy at which ε₁ rises through zero with an ε₂ under 2, or under 5 if that zero is sharp. The strongest peak of energy loss can lie far higher. Over 8 eV ε₁ often grazes zero, so the plasmon can be many eV wide, and another zero could have counted. Its energy hasn't been tested against measurement."], "structure": {"cell": {"a": 4.058, "b": 5.615, "c": 8.15}, "sites": [["Zr", "4i", 0, 0, 0.2981], ["Ti", "2b", 0, 0.5, 0.5], ["Ir", "4g", 0, 0.2632, 0]], "relaxed_in": "r²SCAN", "starting_structure": "a calculated one from the Alexandria database"}, "values": {"unscreened_plasma_energy_of_free_electrons_eV": 3.78, "least_unscreened_plasma_energy_over_polarisations_eV": 3.69, "polarisation_of_plasmon_and_onset": "none, as they are those of the mean ε", "lowest_plasmon_eV": 15.16, "interband_onset_eV": null, "reflectance_percent": {"450 nm": 52, "550 nm": 55, "633 nm": 52, "650 nm": 52}, "permittivity_at_633_nm": {"ε1": 5.5, "ε2": 22}, "interband_ε2": {"0.5 eV": 80, "0.75 eV": 52, "1 eV": 34, "1.25 eV": 30, "1.5 eV": 22, "2 eV": 22, "3 eV": 17, "5 eV": 11}, "colour_CIELAB": {"L*": 79, "a*": -3, "b*": 2, "C*": 3}, "sunlight_absorbed_by_an_opaque_piece_percent": 42, "daylight_through_a_10_nm_film_percent": 19, "width_of_hyperbolic_range_eV": 0.0, "absorption_of_a_small_sphere_in_water_um2_per_um3": {"400 to 700 nm": 12, "700 to 1350 nm": 5.4}, "mean_interband_ε2_from_800_to_2500_nm": 40}, "ground_state": {"method": "r²SCAN", "program": "dft", "energy_above_hull_meV_per_atom": 64, "magnetic_order": "none"}, "notes_on_the_results": {"notes": ["The free electrons' plasma energy is 3.78 eV (3.7 along a, 3.9 along b and 3.8 along c). The mean ε₁ first rises through zero at 1.50 eV, but with an ε₂ of 22 that is too damped to count as a plasmon. The lowest zero that is sharp, or has little loss, is the plasmon at 15.16 eV.", "The mean ε₂ of the transitions between bands is already over 1 at 0.3 eV, the lowest energy that is looked at, so no onset is given. A clear window, in which it stays under 1 just above the plasmon, is looked for only where the plasmon lies under 5 eV.", "At 633 nm, depending on the polarisation, it reflects 52% along a, 49% along b and 56% along c, a contrast of 7 points.", "The absorption of a small sphere of it in water has no strong, clear peak between 0.5 and 5 eV, but rises to 46 μm² per μm³ by 5 eV. The sphere's plasmon needs ε₁ near −3.5 and a small ε₂.", "From 3.50 eV to 4.31 eV, ε₁ is negative for one polarisation and positive for another, and that is the widest of several such stretches. But to count as hyperbolic it has to be larger in size than ε₂ in both, and no such range is 0.05 eV wide. Within that stretch it comes nearest at 4.04 eV, where ε is 2.0 + 17i along a, −3.3 + 16i along b and 0.48 + 13i along c."]}, "run_times": {"this_property": ["r²SCAN single point with independent-particle optics (5 atoms, 768 k-points, 384-point k-mesh for the optics, 90 bands, k·p interpolation between the k-points): 80 s on 4 vCPUs (AMD EPYC)."]}}